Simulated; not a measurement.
{"formula": "Ba3RhO5", "space_group": "P4/mbm", "property": "refractive index and optical absorption", "method": {"name": "r²SCAN by independent particles, moved to HSE06's gap, without excitons, local fields, phonons or spin–orbit coupling", "program": "dft", "known_error": "We have no test on magnets, and in our tests on 54 other crystals with direct gaps over 1.2 eV, it missed the refractive index measured below the gap by 3% on average."}, "notes": ["The onsets share the error of HSE06's gap. In our one test on a magnet of a 4d or 5d metal HSE06's gap was about 2 eV wider than the measured one, and in 44 magnetic insulators of 3d metals it missed by 0.7 eV on average.", "The remaining notes are on the crystal's structure and ground state.", "r²SCAN can choose the wrong magnetic order, or give one to a crystal that really has none."], "caution": "Some of these results are doubtful; see the notes after them.", "structure": {"cell": {"a": 7.203, "c": 6.214}, "sites": [["Ba", "2a", 0, 0, 0], ["Ba", "4h", 0.1747, 0.6747, 0.5], ["Rh", "2d", 0, 0.5, 0], ["O", "2b", 0, 0, 0.5], ["O", "8k", 0.3668, 0.8668, 0.2126]], "relaxed_in": "r²SCAN", "starting_structure": "a calculated one from the Alexandria database"}, "values": {"refractive_index_at_long_wavelengths": 2.46, "electronic_permittivity": 6.07, "refractive_index_at_589_nm": 2.33, "refractive_index_at_589_nm_by_polarisation": {"across c": 2.2, "along c": 2.63}, "birefringence_at_long_wavelengths": 0.198, "birefringence_at_589_nm": 0.434, "abbe_number": null, "onset_of_direct_absorption_at_1_per_μm_eV": 1.23, "onset_above_band_gap_eV": 0.03, "onset_of_direct_absorption_at_10_per_μm_eV": 1.45, "direct_absorption_at_589_nm_per_μm": 16, "efficiency_of_an_ideal_solar_cell_0.5_μm_thick_by_direct_absorption_percent": 32.1}, "ground_state": {"method": "r²SCAN", "program": "dft", "energy_above_hull_meV_per_atom": 74, "magnetic_order": "ferromagnetic"}, "notes_on_the_results": {"notes": ["Every transition is moved up by 0.87 eV, which makes the least direct gap 1.21 eV, as in HSE06. That is also its band gap, to within 0.02 eV.", "The transition across r²SCAN's least direct gap, at Γ, is weak: its Kane energy 2|p|²/m is 0.08 eV, as a mean over polarisations (0.06 across c and 0.10 along c). Several states lie at each end, and the Kane energy is summed over those at one end. The first transition at that point whose mean Kane energy is 1 eV or more lies 1.89 eV higher.", "The polarisations' onsets lie close together: their spread, from where one reaches 1 per μm to where all do, is 0.02 eV.", "Up to 8 eV, the mean ε₂, smoothed by 0.1 eV, has 6 peaks, of which the lowest in energy and the most prominent are 3.7 at 1.5 eV, 3.4 at 2.1 eV, 6.3 at 3.3 eV and 5.1 at 6.9 eV.", "Light of 589 nm lies above the direct gap, so the index there is the real part of a complex one, which we haven't tested and which can change fast with the wavelength. The mean index doesn't rise from 656 nm to 486, where it is 2.55 and 1.90, so it has no Abbe number.", "Sunlight (AM1.5G) offers 39.9 mA/cm² above the band gap of 1.20 eV, of which a film 500 nm thick on a mirror, with no reflection at its front, absorbs 38.5. With only the radiative loss of a perfect absorber with that gap, a film's efficiency would be 32.1%. That is as uncertain as the absorption near the edge.", "The shift exceeds the gap that it corrects, so the strength of the absorption near the edge is uncertain. Where that absorption is strong, the index is uncertain too, even at long wavelengths. In a magnet one shift for all transitions is crude, and those within an ion's own shell, which colour many such crystals, are missing.", "HSE06 can hold up moments and open a false gap in a compound of a 4d or 5d metal that is really a metal, as many ruthenates and molybdates are.", "The remaining notes are on the crystal's structure and ground state.", "Without a U, the gap in r²SCAN of a compound with moments on an open d shell can be several times too narrow.", "The ground state leaves out spin–orbit coupling, which is strong on Rh, and can change or remove the moments, and with them the order and any gap."]}, "run_times": {"this_property": ["HSE06 single point with band energies (18 atoms, 36 k-points, bands at 6 k-points, spin-polarised): 40 s on 16 vCPUs (Intel Xeon).", "r²SCAN single point with independent-particle optics (18 atoms, 150 k-points, 185 bands, k·p interpolation between the k-points, spin-polarised): 50 s on 16 vCPUs (AMD EPYC).", "r²SCAN single point with independent-particle optics (18 atoms, 150 k-points, 1 k-point for the optics, 62 empty bands, spin-polarised): 34 s on 16 vCPUs (Intel Xeon).", "Together these used 33 vCPU-minutes."]}}